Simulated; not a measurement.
{"formula": "NaAl11O17", "space_group": "P6_3/mmc", "property": "relaxed structure and ground state", "method": {"name": "r²SCAN+rVV10", "program": "dft", "in_general": "The crystal is relaxed with density functional theory in a plane-wave PAW code, using r²SCAN+rVV10, with spin. That is r²SCAN, a meta-GGA functional, with the nonlocal rVV10 term for dispersion forces. DFT starts from a learned potential's guess (PET-MAD or PET-OMat) where that lies near the starting structure, and from the starting structure too where the guess goes far. A few collinear magnetic orders are tried wherever a moment survives, and the relaxation keeps the starting symmetry unless such an order lowers it. All this is at 0 K, for perfectly ordered crystals, without zero-point energy, spin–orbit coupling or a Hubbard U.", "caveats": ["Real β-alumina has extra Na and O, disordered in its conducting planes. This is the ideal NaAl₁₁O₁₇."]}, "values": {"volume_Å3_per_atom": 10.5, "density_g_per_cm3": 3.23, "formation_energy_eV_per_atom": -3.267, "cohesive_energy_eV_per_atom": 6.4, "band_gap_eV": 5.35, "least_direct_gap_eV": 5.35, "magnetic_order": "none"}, "structure": {"cell": {"a": 5.587, "c": 22.535}, "sites": [["Na", "2c", "1/3", "2/3", 0.25], ["Al", "2a", 0, 0, 0], ["Al", "4f", "1/3", "2/3", 0.5249], ["Al", "4f", "1/3", "2/3", 0.6754], ["Al", "12k", 0.1674, 0.3348, 0.1068], ["O", "2d", "1/3", "2/3", 0.75], ["O", "4e", 0, 0, 0.1417], ["O", "4f", "1/3", "2/3", 0.0553], ["O", "12k", 0.1571, 0.3142, 0.5499], ["O", "12k", 0.4967, 0.9934, 0.146]], "relaxed_in": "r²SCAN+rVV10", "starting_structure": "a calculated one from the Materials Project", "before_relaxation": {"space_group": "P6_3/mmc", "cell": {"a": 5.591, "c": 22.546}, "sites": [["Na", "2c", "1/3", "2/3", 0.25], ["Al", "2a", 0, 0, 0], ["Al", "4f", "1/3", "2/3", 0.525], ["Al", "4f", "1/3", "2/3", 0.6754], ["Al", "12k", 0.1675, 0.335, 0.1068], ["O", "2d", "1/3", "2/3", 0.75], ["O", "4e", 0, 0, 0.1415], ["O", "4f", "1/3", "2/3", 0.0554], ["O", "12k", 0.1571, 0.3142, 0.5499], ["O", "12k", 0.4968, 0.9936, 0.1459]]}}, "notes_on_the_results": {"notes": ["Relaxed NaAl₁₁O₁₇: space group P6_3/mmc, 58 atoms in the primitive cell, 10.50 Å³ per atom, 3.23 g/cm³", "Neighbours: Na has 9 O (6 at 2.83 and 3 at 3.23 Å). Al1 and Al4 have 6 O at 1.80 to 2.03 Å [AlO₆ octahedron, uneven bonds, angles 81 to 101°]. Al2 has 4 O (3 at 1.80 and 1 at 1.81 Å) [AlO₄ tetrahedron]. Al3 has 4 O (1 at 1.68 and 3 at 1.77 Å) [AlO₄ tetrahedron]. O1 has 2 Al at 1.68 Å (180° apart) and 3 Na at 3.23 Å. O2 has 3 Al at 1.80 Å. O3 and O4 have 4 Al at 1.80 to 2.03 Å. O5 has 3 Al (1 at 1.77 and 2 at 1.82 Å) and 1 Na at 2.83 Å. The shortest Al–Al distance is 2.78 Å and Na–Al 3.60 Å.", "Formation energy: −3.267 eV per atom, from bcc Na (space group Im-3m), fcc Al (space group Fm-3m) and O₂ molecules.", "Magnetism: no moments survive from a start with parallel spins.", "Band gap (r²SCAN+rVV10): 5.35 eV, direct, at Γ."]}, "run_times": {"this_calculation": ["The learned potential PET-MAD, first guess at the structure, which DFT may not use (58 atoms): 25 s on 4 vCPUs (AMD EPYC).", "r²SCAN+rVV10 single point (58 atoms, 16 k-points, spin-polarised): 9 s on 16 vCPUs (AMD EPYC).", "r²SCAN+rVV10 relaxation, 2 runs (58 atoms): 8 s (16 k-points, 6 steps) and 17 s (98 k-points, 2 steps) on 16 vCPUs.", "r²SCAN+rVV10 single point with band energies, 2 runs (58 atoms, 16 k-points): 8 s (bands at 3 k-points) and 12 s (bands at 24 k-points) on 16 vCPUs.", "Together these used 16 vCPU-minutes."]}}